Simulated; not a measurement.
{"formula": "Ge7Si9", "space_group": "Pm", "property": "point defect", "of": {"defect": "C on Ge's site", "site": ["Ge", "1b", 0.3837, 0.5, 0.9964]}, "method": {"name": "HSE06 supercell at one k-point, with the atoms held where r²SCAN left them after a search in PBEsol, and corrected for its size", "program": "VASP 6.6.1, with our DFT code for the band gap and the permittivities, and pydefect 0.10.1 for the correction"}, "notes": ["Charges from +2 to −2 were calculated, in a supercell of 96 atoms whose images lie 11.1 Å apart. There, at one mean-value k-point, away from Γ, VASP relaxed 15 defect structures with PBEsol, and then, with r²SCAN, the best at each charge that the defect held. A relaxation stops, often at its first step in the second functional, once it is predicted to gain under 4 meV more in the first or 8 meV in the second, and that gain is counted. One that runs out of steps may have up to 50 meV left. The size correction (after Kumagai and Oba) uses a static permittivity of 13.1. Of three sites it is on the one that is lowest at a charge of 0, by 0.09 and 0.34 eV in PBEsol. Its other charges were started only there, and on another site its levels may differ. Of the 14 sites that Ge has, only three were calculated.", "VASP then ran HSE06 on one of the defect's structures and on the perfect cell, with the atoms held. Those are the states that were stable in r²SCAN or might become so, and the hybrid hasn't tested any other charge. The valence-band top is the perfect cell's highest level, moved by r²SCAN's step from its k-point to the true top, and the gap of 1.0 eV is HSE06's by our DFT code.", "An electron that might trap itself beside it wasn't sought. Only the nearest neighbours are listed, so longer bonds may be left out."], "values": {"host_band_gap_eV": 0.99, "stable_charges": [0], "transition_levels": []}, "structure": {"cell": {"a": 11.069, "b": 3.915, "c": 15.656, "beta": 90}, "sites": [["Ge", "1a", 0, 0, 0], ["Ge", "1a", 0.0033, 0, 0.4967], ["Ge", "1a", 0.0076, 0, 0.2487], ["Ge", "1a", 0.1261, 0, 0.6267], ["Ge", "1a", 0.1308, 0, 0.8733], ["Ge", "1a", 0.4998, 0, 0.4986], ["Ge", "1a", 0.6266, 0, 0.6267], ["Ge", "1a", 0.6306, 0, 0.3724], ["Ge", "1b", 0.253, 0.5, 0.1226], ["Ge", "1b", 0.2568, 0.5, 0.6262], ["Ge", "1b", 0.3813, 0.5, 0.2502], ["Ge", "1b", 0.3837, 0.5, 0.9964], ["Ge", "1b", 0.7574, 0.5, 0.625], ["Ge", "1b", 0.8768, 0.5, 0.2483], ["Si", "1a", 0.1286, 0, 0.1228], ["Si", "1a", 0.1329, 0, 0.3737], ["Si", "1a", 0.5038, 0, 0.7532], ["Si", "1a", 0.5066, 0, 0.2467], ["Si", "1a", 0.5094, 0, 0.9981], ["Si", "1a", 0.6292, 0, 0.123], ["Si", "1a", 0.6314, 0, 0.8745], ["Si", "1a", 1.0005, 0, 0.7511], ["Si", "1b", 0.2536, 0.5, 0.3751], ["Si", "1b", 0.2565, 0.5, 0.8725], ["Si", "1b", 0.3753, 0.5, 0.4983], ["Si", "1b", 0.3824, 0.5, 0.7516], ["Si", "1b", 0.751, 0.5, 0.1225], ["Si", "1b", 0.7534, 0.5, 0.874], ["Si", "1b", 0.7551, 0.5, 0.3749], ["Si", "1b", 0.8739, 0.5, 0.9989], ["Si", "1b", 0.8781, 0.5, 0.4972], ["Si", "1b", 0.8799, 0.5, 0.7521]], "relaxed_in": "r²SCAN", "starting_structure": "a calculated one from the Open Quantum Materials Database"}, "ground_state": {"method": "r²SCAN", "program": "our DFT code", "energy_above_hull_meV_per_atom": 9, "magnetic_order": "none"}, "notes_on_the_results": {"notes": ["The defect is neutral at every Fermi level, with no level found in the gap. No positive state was found to be stable in the gap. No negative state was found to be stable in the gap.", "Counting from the valence-band top, the study from r²SCAN's energies, in the same gap, has no level in the gap.", "At a charge of 0, it has 3 Si at 2.00 Å and 1 Ge at 2.15 Å, where Ge had 3 Si at 2.40 Å and 1 Ge at 2.45 Å.", "The remaining notes are on the crystal's structure and ground state.", "At its size, the gap in r²SCAN is typically 20 to 40% too narrow, by our tests, and can be under half the real one."], "on_the_method": {"known_error": "This sort of defect wasn't checked systematically, but donors' levels deeper than 0.1 eV were 0.3 eV from measured ones on average, and anion vacancies' 0.5 eV."}}, "run_times": {"this_property": ["Our DFT code, r²SCAN single point (32 atoms, 12 k-points): 28 s on 4 vCPUs (Intel Xeon).", "Our DFT code, HSE06 single point with band energies (32 atoms, 18 k-points, bands at 5 k-points): 6.2 min on 32 vCPUs (Intel Xeon).", "Our DFT code, r²SCAN single point with band energies (32 atoms, 36 k-points, bands at 4 k-points): 14 s on 16 vCPUs (Intel Xeon).", "Our DFT code, r²SCAN DFPT Γ-point phonons, permittivity and Born charges with their ground state (32 atoms, 36 k-points, 144-point k-mesh for the field's response in a reduced basis): 2.4 h on 16 vCPUs (Intel Xeon).", "Our DFT code, r²SCAN DFPT permittivity and Born charges with their ground state (32 atoms, 162 k-points, 384-point k-mesh for the density and further k-points of its own for the field's response): 10 min on 32 vCPUs (Intel Xeon).", "pydefect, finite-size charge corrections, 11 runs: 2 s each on 4 vCPUs (AMD EPYC), summing to 22 s.", "Its runs, timed or not, include those on the perfect crystal, and the semilocal search for the defect's structures."]}}